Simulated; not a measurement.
{"formula": "YSc3Ir4", "space_group": "P4/mmm", "property": "orbital make-up of the electronic states", "method": {"name": "r²SCAN, with Löwdin's projections of the states", "program": "our DFT code", "known_error": "In our tests on 61 crystals, our DFT code and VASP agreed within 0.05 eV on a centre and 1 point on a share nine times in ten, but another choice of orbitals often changes a share by 10 to 60% of itself, and typically moves a centre by 0.1 eV, or by 0.3 for an early metal's d and 0.7 for a metal's p."}, "notes": ["Our DFT code projects the states on free atoms' orbitals, made orthogonal by Löwdin's method, and our own script averages over energy, so counts and shares are approximate.", "A shell's centre is the mean energy of the middle 80% of its filled states, over all its element's atoms, and its marks are the means around their 10% and 90% points. Its count includes its share of the bonds, so a formally empty shell has one too.", "Energies are from the Fermi level, and states are counted down to −12 eV, or −17 for Y 4d and Sc 3d. A shell may have gaps between its marks, so its centre is a mean and needn't be a level. Weight in a distant band can pull a mark far out, and the centre too.", "Densities of states are of both spins, and are converged to about 5%, except beside narrow peaks and in dips. Those at the Fermi level are averaged over about 0.1 eV, so beside a steep edge they take in its tail.", "The rest of the states lies in shells that aren't named, such as most elements' outer s, or in no orbital, as between the atoms. Most metals' empty p shells aren't projected on, so their neighbours' counts and shares take in part of that weight.", "The d shells of Y and Sc are wide enough to take in part of the neighbours' states, so their weight in the filled states and at the Fermi level can be too high.", "These states are calculated without spin–orbit coupling, which would split Ir 5d."], "values": {"filled_shells": {"Y 4d": {"electrons_per_atom": 2.3, "centre_eV": -3.17, "lower_mark_eV": -5.0, "upper_mark_eV": -1.0}, "Sc 3d": {"electrons_per_atom": 1.8, "centre_eV": -2.91, "lower_mark_eV": -4.7, "upper_mark_eV": -1.0}, "Ir 5d": {"electrons_per_atom": 8.1, "centre_eV": -2.94, "lower_mark_eV": -4.3, "upper_mark_eV": -1.6}}, "states_at_the_fermi_level_per_eV_per_atom": 0.29, "mean_states_per_eV_per_atom_in_ranges_from_the_fermi_level": {"−1.5 to 0 eV": 0.38, "−0.3 to 0 eV": 0.21, "0 to 0.3 eV": 0.28, "0 to 1.5 eV": 0.63}, "shares_at_the_fermi_level_percent": {"Ir 5d": 57, "Sc 3d": 16, "Y 4d": 5, "the rest": 22}, "states_at_the_fermi_level_per_eV_per_atom_of_its_element": {"Y 4d": 0.11, "Sc 3d": 0.12, "Ir 5d": 0.33}}, "structure": {"cell": {"a": 4.559, "c": 6.703}, "sites": [["Y", "1a", 0, 0, 0], ["Sc", "1b", 0, 0, 0.5], ["Sc", "1c", 0.5, 0.5, 0], ["Sc", "1d", 0.5, 0.5, 0.5], ["Ir", "4i", 0, 0.5, 0.2611]], "relaxed_in": "r²SCAN", "starting_structure": "a calculated one from the Alexandria database"}, "ground_state": {"method": "r²SCAN", "program": "our DFT code", "energy_above_hull_meV_per_atom": 39, "magnetic_order": "none"}, "notes_on_the_results": {"notes": ["Within 1.5 eV of the Fermi level the density of states, per eV and atom and averaged over about 0.1 eV, is highest (0.98) at the upper end of that range. Within 1.5 eV of the Fermi level it is lowest (0.19) at −0.25 eV."]}, "run_times": {"this_property": ["Our DFT code, r²SCAN single point with density of states (8 atoms, 384 k-points, 2,250-point k-mesh for the density of states): 14 s on 16 vCPUs (AMD EPYC)."]}}